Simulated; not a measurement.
{"formula": "Mn2Fe5AlB2", "space_group": "P4/mbm", "property": "magnetic ground state among collinear orders", "method": {"name": "r²SCAN", "program": "dft", "known_error": "On metals of V to Ni other than oxides and halides in our tests, it told rightly whether a magnet has a net moment or is an antiferromagnet in 82 of 96, made strong magnets' net moments 14% too large on average, and gave moments to 13 of 22 that have no magnetic order. Its competing phases and elements may have used any of our builds. Put on one zero, their energies agreed within 0.13 meV per atom in nine of ten, but about one magnetic run in fifty ended in another state."}, "notes": ["The moments are spins alone, and a site's is that within a sphere whose radius is about 0.4 of its atom's shortest bond.", "A label such as Fe1 counts that element's sites, in the structure's order.", "The polarisation is averaged over about 0.1 eV.", "r²SCAN puts the magnetic metals Cr, Fe and Co too low in energy beside many of their compounds, so one that has been made can seem unstable, most of all where that element is among its competing phases.", "r²SCAN can give a metal moments that are too large, or that the real one lacks, and can choose the wrong order."], "caution": "Some of these results are doubtful; see the notes after them.", "values": {"magnetic_order": "ferrimagnetic", "kind_of_order_is_decided_in_this_method": true, "net_moment_μB_per_formula_unit": 3.0, "magnetisation_T": 0.34, "site_moments_μB": {"Mn": 3.57, "Fe1": -0.48, "Fe2": -0.82}, "spin_polarisation_at_fermi_level_percent": 99, "whole_band_gap_of_the_insulating_spin_eV": 0.27, "list_of_orders": [{"order": "parallel spins on Mn with Fe1 and Fe2 opposed", "energy_meV_per_magnetic_atom": -138}, {"order": "spins opposed in none of the Fe1–Fe2 pairs at 2.49 Å, all of the Fe1–Mn pairs at 2.56 Å and none of the Fe2–Mn pairs at 2.64 Å (0.5 to 1.8 μB on Fe)", "energy_meV_per_magnetic_atom": -40}, {"order": "spins opposed in all of the Fe1–Fe2 pairs at 2.49 Å, all of the Fe1–Mn pairs at 2.56 Å and all of the Fe2–Mn pairs at 2.64 Å (1.6 μB on Fe)", "energy_meV_per_magnetic_atom": -30}, {"order": "parallel spins (1.8 to 2.1 μB on Fe)", "energy_meV_per_magnetic_atom": 0}]}, "structure": {"cell": {"a": 8.582, "c": 2.829}, "sites": [["Mn", "4g", 0.1756, 0.6756, 0], ["Fe", "2c", 0, 0.5, 0.5], ["Fe", "8j", 0.0685, 0.218, 0.5], ["Al", "2a", 0, 0, 0], ["B", "4g", 0.3766, 0.8766, 0]], "relaxed_in": "r²SCAN", "starting_structure": "a calculated one from the Alexandria database"}, "ground_state": {"method": "r²SCAN", "program": "dft", "energy_above_hull_meV_per_atom": 152}, "notes_on_the_results": {"notes": ["By their coarse meshes of k-points, the list's energies can be several meV off.", "Spins are parallel out to 2.59 Å, and opposed in all of the Fe2–Mn pairs at 2.64 Å and in all at 2.69 Å. That leaves out the Fe atoms with smaller moments.", "This is the lowest state found from 35 collinear starts. The list's distances and energies, per magnetic atom, are from rougher runs with fewer k-points, on one structure close to the final one. With the two compared states relaxed and with the full k-points, the best other state whose large spins aren't parallel lies 49 meV per magnetic atom higher. The list leaves out further states, from −28 up. The atoms that count as magnetic here are all of the Mn and 4/5 of the Fe.", "The best other state has relaxed into a structure that differs from the ground state's by a strain of up to 1.8% and shifts of up to 0.16 Å. A start with parallel spins that is relaxed from there reaches no clearly lower form.", "It is a half-metal, with its gap in the minority spin."]}}